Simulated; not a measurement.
{"title": "On SrF₂(111), one Sr atom takes 2 CH₃ in exchange for the surface's halide", "sort": "ligand exchange", "process": "A model of a step in thermal atomic layer etching. Materials and reagents are varied systematically, so this pair needn't be a known or workable etch.", "surface": "SrF₂(111). The reacting atom is one of the top Sr atoms, chosen for its low coordination. It starts with 7 F as neighbours, of which no F is terminal.", "notation": "Each energy is that of its equation's right side less the left, so it's negative where energy is released. What isn't in square brackets is a gas.", "series": [{"series": "On fluorides and fluorinated surfaces, a metal atom takes 2 CH₃ in exchange for the surface's halide", "what_changes": "the surface", "here": "SrF₂(111)"}, {"series": "On the (111) face of a fluorite difluoride, a metal atom takes 2 CH₃ in exchange for the surface's halide", "what_changes": "the compound", "here": "SrF₂"}, {"series": "On SrF₂(111), one Sr atom takes 2 of an anionic ligand in exchange for the surface's halide", "what_changes": "the ligand", "here": "CH₃"}, {"series": "On SrF₂(111), one Sr atom takes one CH₃ after another", "what_changes": "their number", "here": 2}, {"series": "On fluorides and fluorinated surfaces, a metal atom takes as many CH₃ as its valence", "what_changes": "the surface", "here": "SrF₂(111)"}], "method": {"slab": "The slab was cut from the crystal, at r²SCAN+rVV10's lattice, as a stoichiometric and nonpolar one whose ending the learned potential PET-MAD chose. Both its sides were relaxed in r²SCAN+rVV10 before its lowest atoms were held. For this record DFT relaxed all but the 18 held atoms of the slab's 81 (Sr₂₇F₅₄), in a periodic cell of 12.23 by 12.23 Å at 60° (1.29 nm²) that is 27.5 Å high.", "dft": "Plane-wave PAW DFT in our DFT code, with a cutoff of 570 eV (around which the plane waves fade out), the Γ point alone, Gaussian smearing of 0.02 eV and a dipole correction. Each gas is one molecule in a box, at the same cutoff. Structures were converged on r²SCAN+rVV10's own forces, to 0.03 eV/Å unless a doubt says otherwise, by our optimiser, in which a learned potential only chooses the next point. Each energy is then a single point with a search for lower electronic states, magnetic ones included. The values in HSE06-D3(BJ), rev-vdW-DF2, RPBE and ωB97M-V are such single points on r²SCAN+rVV10's structures, and not those methods' own minima or saddles. RPBE has no dispersion term, so can put a state that dispersion binds, as it does a large adsorbed molecule, far too high.", "search": "Each changed surface was searched with the potential PET-MAD-S 1.6, learned from r²SCAN without spin, with D3(BJ) added, in 144 to 480 relaxations from random starts, short hot dynamics, ligands placed anew and hops of anions. Only forms in which every ligand is whole and bonded to the reacting atom, and no other metal atom has moved by over 1.6 Å, were counted. Those counts include a deeper search, from new starts and with more moves of anions, for the surface with 2 CH₃ on its Sr atom and 2 F fewer and the surface without its Sr atom and 2 F. The vacancy was also searched without the limit on moves, which gained 0.1 eV at most. Molecules' shapes and spins were searched with the learned potential OrbMol-v2. DFT relaxed the lowest one or few of each, and its own lowest is given. A lower form may exist.", "crystal": "The bulk crystal is SrF₂ in the space group Fm-3m, relaxed in r²SCAN+rVV10, with a 6×6×6 mesh of k-points."}, "known_errors": ["This sort missed our check against the temperatures at which chlorosilanes and TiCl₄ begin to etch fluoride powders, which tests only an order. Over 17 cases, the energy of an atom's whole removal from one flat face in r²SCAN+rVV10 put 28 of 38 like pairs (74%) in the measured order, where the mark was 75% and chance gives 50%. Those cases rest on seven slabs, and no other ligand or sort of surface was tested.", "A search with twice the effort and another seed led DFT to a form of one of the changed surfaces over 0.1 eV lower in 11 of 46 repeated cases (by up to 1.33 eV). Those repeats were made without any deeper search. On halides, slabs with 1.5 to 2.1 times the atoms changed 12 cases' energies by 0.076 eV on average (2.1% of their mean size), and by at most 0.22. VASP, on the same structures and where it found the same total moments, changed 26 cases' energies by 0.035 eV on average (1.3% of their mean size), and by at most 0.18. A finer k-mesh changed 24 cases' energies by 0.007 eV on average (0.2% of their mean size), and by at most 0.08.", "With two or more ligands on the atom, one search alone can miss a far lower form. ", "Molecules and crystals passed our check of the changes between like cases, against measured or tabulated enthalpies, which include the vibrations that these energies lack. r²SCAN+rVV10's mean errors, with their shares of the enthalpies' mean size, were 0.17 eV (5%) for 19 sublimations of halides, 0.10 eV (9%) for 13 gaseous dimers and adducts, 0.31 eV (33%) for 9 gas reactions that each exchange two to four F for Cl (half of it from InF₃ alone) and 0.33 eV (35%) for 4 reactions that form gaseous acetylacetonates. In the first two groups its values mostly lie above the enthalpies. On r²SCAN+rVV10's structures the four shares were 4, 8, 50 and 52% in HSE06-D3(BJ); 11, 10, 39 and 46% in rev-vdW-DF2; 43, 42, 41 and 53% in RPBE; 4, 5, 35 and 24% in ωB97M-V.", "Energies are electronic ones, extrapolated to no smearing, with no zero-point, thermal or entropy terms and no spin–orbit coupling. They hold for this slab and coverage, and the slab's size wasn't varied for this case.", "These are differences between minima. No barrier was calculated, nor any decomposition of the ligands, and each gas is the one written molecule, though some would condense or form larger ones."], "values": [{"quantity": "energy to take up the last ligand from its acid", "definition": "[the surface with 1 CH₃ on its Sr atom and 1 F fewer] + CH₄ → [the surface with 2 CH₃ on its Sr atom and 2 F fewer] + HF", "eV": {"r²SCAN+rVV10": 3.22, "HSE06-D3(BJ)": 3.07, "rev-vdW-DF2": 3.16, "RPBE": 3.25, "ωB97M-V": 3.14}, "agreement": "The 4 methods with dispersion agree on the sign, and span 0.15 eV, or 5% of r²SCAN+rVV10's value. RPBE, without dispersion, has the same sign as r²SCAN+rVV10."}, {"quantity": "energy for the atom to leave with its ligands", "definition": "[the surface with 2 CH₃ on its Sr atom and 2 F fewer] → [the surface without its Sr atom and 2 F] + Sr(CH₃)₂", "eV": {"r²SCAN+rVV10": 6.02, "HSE06-D3(BJ)": 5.92, "rev-vdW-DF2": 5.39, "RPBE": 3.98, "ωB97M-V": 6.11}, "agreement": "The 4 methods with dispersion agree on the sign, and span 0.72 eV, or 12% of r²SCAN+rVV10's value. RPBE, without dispersion, has the same sign as r²SCAN+rVV10."}, {"quantity": "energy for the atom to leave as its plain halide", "definition": "[the starting surface] → [the surface without its Sr atom and 2 F] + SrF₂", "eV": {"r²SCAN+rVV10": 6.8, "HSE06-D3(BJ)": 6.65, "rev-vdW-DF2": 6.22, "RPBE": 5.05, "ωB97M-V": 6.88}, "agreement": "The 4 methods with dispersion agree on the sign, and span 0.66 eV, or 10% of r²SCAN+rVV10's value. RPBE, without dispersion, has the same sign as r²SCAN+rVV10."}, {"quantity": "energy of the whole removal from this site", "definition": "[the starting surface] + 2 CH₄ → [the surface without its Sr atom and 2 F] + Sr(CH₃)₂ + 2 HF", "eV": {"r²SCAN+rVV10": 12.45, "HSE06-D3(BJ)": 12.05, "rev-vdW-DF2": 11.7, "RPBE": 10.45, "ωB97M-V": 12.38}, "agreement": "The 4 methods with dispersion agree on the sign, and span 0.75 eV, or 6% of r²SCAN+rVV10's value. RPBE, without dispersion, has the same sign as r²SCAN+rVV10."}, {"quantity": "energy of the whole removal from the bulk crystal", "definition": "[one Sr atom's share of the bulk crystal] + 2 CH₄ → Sr(CH₃)₂ + 2 HF", "eV": {"r²SCAN+rVV10": 10.29, "HSE06-D3(BJ)": 9.98, "rev-vdW-DF2": 9.68, "RPBE": 8.69, "ωB97M-V": 10.14}, "agreement": "The 4 methods with dispersion agree on the sign, and span 0.61 eV, or 6% of r²SCAN+rVV10's value. RPBE, without dispersion, has the same sign as r²SCAN+rVV10."}, {"quantity": "energy to take up the last ligand from another reagent", "definition": "[the surface with 1 CH₃ on its Sr atom and 1 F fewer] + Al(CH₃)₃ → [the surface with 2 CH₃ on its Sr atom and 2 F fewer] + AlF(CH₃)₂", "eV": {"r²SCAN+rVV10": 1.05, "HSE06-D3(BJ)": 1.03, "rev-vdW-DF2": 1.06, "RPBE": 1.19, "ωB97M-V": 1.03}, "agreement": "The 4 methods with dispersion agree on the sign, and span 0.03 eV, or 3% of r²SCAN+rVV10's value. RPBE, without dispersion, has the same sign as r²SCAN+rVV10."}, {"quantity": "energy of the whole removal from this site by that reagent", "definition": "[the starting surface] + 2 Al(CH₃)₃ → [the surface without its Sr atom and 2 F] + Sr(CH₃)₂ + 2 AlF(CH₃)₂", "eV": {"r²SCAN+rVV10": 8.11, "HSE06-D3(BJ)": 7.97, "rev-vdW-DF2": 7.49, "RPBE": 6.33, "ωB97M-V": 8.15}, "agreement": "The 4 methods with dispersion agree on the sign, and span 0.66 eV, or 8% of r²SCAN+rVV10's value. RPBE, without dispersion, has the same sign as r²SCAN+rVV10."}], "notes": ["In the search for the surface with 2 CH₃ on its Sr atom and 2 F fewer, the learned potential met a form 1.18 eV below its own lowest, in which a ligand broke up or bonded to another atom than a metal's, and which DFT didn't calculate. That potential is unreliable where electrons pass to such a metal: it put a hydride on ZrF₄ 2.2 eV lower with its H moved to an F, which in r²SCAN+rVV10 is 2.7 eV higher.", "With 2 CH₃, a form with a ligand on a neighbouring atom may lie lower."], "states": {"about": "All of these are r²SCAN+rVV10's, unless a key names another method. An atom's number is its place in the cell, and a bonded neighbour is any atom within about 1.3 times the sum of the covalent radii. A slab's gap and edges are those of the whole thin slab at its k-points, surface states and underside included, so they aren't the material's own. Where a molecule has no bound empty level, its LUMO is a state of its box. The dipole is the whole cell's, and is positive where its positive end is on top. Numbers differ from state to state. Positions are those of the reacting atom, its ligands and their bonded neighbours, or of the atoms around a vacancy, with the vacuum along +z.", "each": [{"state": "the starting surface", "formula": "Sr₂₇F₅₄", "bonded_neighbours_Å": {"Sr21": "F45 2.47, F70 2.49, F71 2.49, F65 2.49, F43 2.50, F63 2.50, F44 2.50"}, "bonds_that_tie_it_to_the_surface_Å": {"Sr21": [2.47, 2.49, 2.49, 2.49, 2.5, 2.5, 2.5]}, "bader_charges_e": {"Sr21": 1.72}, "gap_eV": {"r²SCAN+rVV10": 7.2, "HSE06-D3(BJ)": 8.32}, "band_edges_from_the_vacuum_eV": {"r²SCAN+rVV10": {"highest_filled": -8.15, "lowest_empty": -0.95}, "HSE06-D3(BJ)": {"highest_filled": -9.22, "lowest_empty": -0.9}}, "dipole_e_Å": 0.0, "positions_Å": "Sr21 10.19 3.53 13.45; F43 10.19 1.17 12.61; F44 12.23 4.70 12.61; F45 10.19 3.53 10.98; F63 8.15 4.70 12.61; F65 12.23 2.35 14.26; F70 10.19 5.88 14.25; F71 8.15 2.35 14.26"}, {"state": "the surface with 1 CH₃ on its Sr atom and 1 F fewer", "formula": "Sr₂₇CH₃F₅₃", "bonded_neighbours_Å": {"Sr21": "F45 2.48, F70 2.48, F65 2.48, F44 2.49, F63 2.49, F43 2.49, C81 2.85"}, "bonds_that_tie_it_to_the_surface_Å": {"Sr21": [2.48, 2.48, 2.48, 2.49, 2.49, 2.49]}, "ligands'_bonds_to_metal_atoms_Å": ["CH₃: C81–Sr19 2.85, C81–Sr21 2.85, C81–Sr24 2.85"], "rise_from_its_starting_place_Å": 0.0, "bader_charges_e": {"Sr21": 1.7, "C81": -0.57, "sum over the ligands": -0.8}, "gap_eV": {"r²SCAN+rVV10": 4.06, "HSE06-D3(BJ)": 4.69}, "dipole_e_Å": -0.12}, {"state": "the surface with 2 CH₃ on its Sr atom and 2 F fewer", "formula": "Sr₂₇C₂H₆F₅₂", "other_starts_relaxed_by_dft_lie_higher_by_eV": [0.0], "bonded_neighbours_Å": {"Sr21": "F69 2.47, F45 2.48, F44 2.49, F43 2.49, F63 2.49, C80 2.86, C84 2.86"}, "bonds_that_tie_it_to_the_surface_Å": {"Sr21": [2.47, 2.48, 2.49, 2.49, 2.49]}, "ligands'_bonds_to_metal_atoms_Å": ["CH₃: C80–Sr19 2.83, C80–Sr21 2.86, C80–Sr24 2.84", "CH₃: C84–Sr21 2.86, C84–Sr25 2.83, C84–Sr27 2.84"], "rise_from_its_starting_place_Å": 0.01, "bader_charges_e": {"Sr21": 1.68, "C80": -0.58, "C84": -0.58, "sum over the ligands": -1.59}, "gap_eV": {"r²SCAN+rVV10": 4.04, "HSE06-D3(BJ)": 4.67}, "band_edges_from_the_vacuum_eV": {"r²SCAN+rVV10": {"highest_filled": -5.25, "lowest_empty": -1.21}, "HSE06-D3(BJ)": {"highest_filled": -5.83, "lowest_empty": -1.16}}, "dipole_e_Å": -0.21, "positions_Å": "Sr19 6.10 3.54 13.45; Sr21 10.19 3.54 13.46; Sr24 8.15 -0.02 13.45; Sr25 14.28 3.54 13.45; Sr27 12.23 -0.02 13.45; F43 10.19 1.20 12.62; F44 12.23 4.68 12.61; F45 10.19 3.53 10.97; F63 8.15 4.68 12.61; F69 10.19 5.88 14.24; C80 8.12 2.35 15.03; H81 7.23 1.86 15.48; H82 8.95 1.84 15.55; H83 8.12 3.34 15.53; C84 12.26 2.35 15.03; H85 12.25 3.34 15.53; H86 11.45 1.82 15.55; H87 13.17 1.87 15.47"}, {"state": "CH₄", "formula": "CH₄", "bonded_neighbours_Å": {"H1": "C2 1.09"}, "bader_charges_e": {"H1": -0.01, "C2": 0.02}}, {"state": "HF", "formula": "HF", "bonded_neighbours_Å": {"H1": "F2 0.92"}, "bader_charges_e": {"H1": 0.72, "F2": -0.72}}, {"state": "the surface without its Sr atom and 2 F", "formula": "Sr₂₆F₅₂", "other_starts_relaxed_by_dft_lie_higher_by_eV": [0.28, 0.48], "bonded_neighbours_Å": {"F62": "Sr20 2.35, Sr19 2.44, Sr18 2.46", "F42": "Sr26 2.36, Sr23 2.44, Sr8 2.46", "F43": "Sr21 2.41, Sr24 2.41, Sr9 2.51", "F44": "Sr9 2.38, Sr18 2.38, Sr8 2.38", "F68": "Sr19 2.34, Sr23 2.34", "Sr20": "F62 2.35, F50 2.39, F51 2.41, F69 2.43, F52 2.46, F65 2.49", "Sr26": "F42 2.36, F50 2.38, F53 2.41, F63 2.43, F56 2.46, F65 2.48", "Sr24": "F58 2.36, F61 2.40, F43 2.41, F67 2.44, F56 2.46, F64 2.47"}, "gap_eV": {"r²SCAN+rVV10": 5.98, "HSE06-D3(BJ)": 7.01}, "dipole_e_Å": 0.24, "positions_Å": "Sr20 8.00 7.05 13.36; Sr24 8.29 14.25 13.37; Sr26 6.03 10.44 13.36; F42 4.12 11.61 12.62; F43 6.28 15.40 12.67; F44 10.20 3.54 10.73; F62 8.04 4.81 12.62; F68 7.66 2.07 14.63"}, {"state": "Sr(CH₃)₂", "formula": "SrC₂H₆", "bonded_neighbours_Å": {"Sr1": "C2 2.52, C6 2.52"}, "bader_charges_e": {"Sr1": 1.5, "C2": -0.55, "C6": -0.55}, "homo_lumo_gap_eV": {"r²SCAN+rVV10": 2.44, "HSE06-D3(BJ)": 2.77}, "positions_Å": "Sr1 9.31 8.22 9.43; C2 9.86 8.01 6.98; H3 10.76 7.43 6.75; H4 9.03 7.53 6.44; H5 10.00 8.98 6.49; C6 6.88 7.88 9.98; H7 6.29 7.74 9.07; H8 6.67 6.99 10.61; H9 6.41 8.72 10.52"}, {"state": "SrF₂", "formula": "SrF₂", "bonded_neighbours_Å": {"Sr1": "F3 2.11, F2 2.11"}, "bader_charges_e": {"Sr1": 1.68, "F3": -0.84}}, {"state": "Al(CH₃)₃", "formula": "AlC₃H₉", "bonded_neighbours_Å": {"Al1": "C2 1.95, C10 1.95, C6 1.95"}, "bader_charges_e": {"Al1": 2.35, "C10": -0.75}}, {"state": "AlF(CH₃)₂", "formula": "AlC₂H₆F", "bonded_neighbours_Å": {"Al1": "F2 1.66, C3 1.94, C7 1.94"}, "bader_charges_e": {"Al1": 2.41, "F2": -0.89, "C7": -0.77}}]}, "run_times": ["r²SCAN+rVV10 relaxation in our DFT code, with the learned potential PET-MAD choosing the steps, 10 runs (78 to 87 atoms): 25 to 89 s each on 16 vCPUs (AMD EPYC, Intel Xeon).", "r²SCAN+rVV10 single point in our DFT code, with a search for lower electronic states, 10 runs (78 to 87 atoms): 33 to 186 s each on 16 vCPUs (AMD EPYC, Intel Xeon, Intel Xeon 6975P-C).", "search for low forms with the learned potential PET-MAD and D3(BJ), 7 runs (78 to 87 atoms): 858 to 2,594 s each on 16 vCPUs (AMD EPYC, Intel Xeon).", "search for low forms with the learned potential PET-MAD and D3(BJ) (81 atoms): 1,567 s on 32 vCPUs (AMD EPYC).", "rev-vdW-DF2 single point in our DFT code, with a search for lower electronic states, 5 runs (78 to 87 atoms): 29 to 116 s each on 16 vCPUs (AMD EPYC, Intel Xeon).", "RPBE single point in our DFT code, with a search for lower electronic states, 5 runs (78 to 87 atoms): 20 to 57 s each on 16 vCPUs (AMD EPYC, Intel Xeon).", "HSE06-D3(BJ) single point in our DFT code, with a search for lower electronic states, 3 runs (78 to 81 atoms): 13 to 14 s each on one H200.", "ωB97M-V single point in our DFT code, with a search for lower electronic states, 2 runs (78 to 81 atoms): 20 to 23 s each on one H200.", "HSE06-D3(BJ) single point in our DFT code, with a search for lower electronic states, 2 runs (84 to 87 atoms): 187 to 241 s each on 16 vCPUs (AMD EPYC).", "ωB97M-V single point in our DFT code, with a search for lower electronic states, 2 runs (84 to 87 atoms): 1,108 to 2,086 s each on 16 vCPUs (Intel Xeon).", "search for a molecule's low forms with the learned potential OrbMol-v2, 6 runs (2 to 13 atoms): 8 to 20 s each on 8 vCPUs (AMD EPYC).", "r²SCAN+rVV10 relaxation of a molecule in our DFT code, with the learned potential OrbMol-v2 choosing the steps, 6 runs (2 to 13 atoms): 12 to 28 s each on 16 vCPUs (AMD EPYC).", "r²SCAN+rVV10 single point of a molecule in our DFT code, with a search for lower electronic states, 6 runs (2 to 13 atoms): 29 to 76 s each on 8 vCPUs (AMD EPYC, Intel Xeon).", "rev-vdW-DF2 single point of a molecule in our DFT code, with a search for lower electronic states, 6 runs (2 to 13 atoms): 18 to 47 s each on 8 vCPUs (AMD EPYC, Intel Xeon).", "RPBE single point of a molecule in our DFT code, with a search for lower electronic states, 6 runs (2 to 13 atoms): 9 to 22 s each on 8 vCPUs (AMD EPYC, Intel Xeon).", "HSE06-D3(BJ) single point of a molecule in our DFT code, with a search for lower electronic states, 6 runs (2 to 13 atoms): 19 to 56 s each on 8 vCPUs (AMD EPYC, Intel Xeon).", "ωB97M-V single point of a molecule in our DFT code, with a search for lower electronic states, 3 runs (2 to 5 atoms): 66 to 75 s each on 8 vCPUs (AMD EPYC).", "ωB97M-V single point in our DFT code, with a search for lower electronic states (78 atoms): 22 s on one H100.", "a run of our DFT code that needed more memory, 3 runs (9 to 13 atoms): 31 to 79 s each on 8 vCPUs (AMD EPYC, Intel Xeon).", "ωB97M-V single point of a molecule in our DFT code, with a search for lower electronic states (9 atoms): 92 s on 16 vCPUs (Intel Xeon).", "ωB97M-V single point of a molecule in our DFT code, with a search for lower electronic states, 2 runs (10 to 13 atoms): 19 s each on one H200.", "r²SCAN+rVV10 single point of the bulk crystal in our DFT code, with a search for lower electronic states (3 atoms): 4 s on 16 vCPUs (AMD EPYC).", "rev-vdW-DF2 single point of the bulk crystal in our DFT code, with a search for lower electronic states (3 atoms): 4 s on 16 vCPUs (AMD EPYC).", "RPBE single point of the bulk crystal in our DFT code, with a search for lower electronic states (3 atoms): 3 s on 16 vCPUs (AMD EPYC).", "HSE06-D3(BJ) single point of the bulk crystal in our DFT code, with a search for lower electronic states (3 atoms): 30 s on 16 vCPUs (AMD EPYC).", "ωB97M-V single point of the bulk crystal in our DFT code, with a search for lower electronic states (3 atoms): 18 s on one H200."]}